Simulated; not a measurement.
{"material": "amorphous SiO₂/largely crystalline HfO₂ with an oxide layer of 50% Ga and 50% Sr", "family": "dipole layers between amorphous silica and largely crystalline hafnia", "design": {"dopant": "Sr", "codopant": "Ga", "share": 50}, "added_cations_1e14_per_cm2": {"Ga": 3.63, "Sr": 3.63}, "method": "Learned potentials made this structure. NEP89 quenched the two films, and PET-MAD relaxed them, and then, with every mass set to 25 u, melted the middle of the stack at 5000 K, held it at 3200 K for 4.5 ps, cooled it to 1400 K in 9 ps and then to 100 K, and relaxed it. r²SCAN at 500 eV (PAW, Γ point, dipole correction) then relaxed it for up to 12 steps, towards 0.12 eV/Å. Atoms tagged 0 stayed where the potentials put them, and those tagged 2 moved as one body. The undoped stacks' and crystalline oxides' values were calculated beforehand in the DFT code, with the same PAW files. A threshold shift is the vacuum step of a blank, which is the same stack with a layer of HfO₂, less this stack's.", "check_against_measurements": "This method missed its check: for six elements, differences between mean shifts were 0.32 V off, where 0.25 was allowed and predicting no change gives 0.44. That supports a large change's direction, and not its size. The other quantities are unchecked. No measured shift was compared for Ga. Measured with Sr alone, in other stacks: the most negative of five caps of unknown dose (Kirsch et al., Applied Physics Letters, 2008), whose shifts were 0.25 to 0.6 V in size (Sivasubramani et al., VLSI Symposium 2007).", "limits": "There is no silicon channel, gate metal or fixed charge, and the layer was put at the interface by hand. The potentials have no explicit long-range electrostatics. PET-MAD's energies favour large dipoles more than r²SCAN's do, so it probably exaggerates differences between layers. The slab's free faces can set its gap. The melt's height is fixed by an assumed volume for each oxide, which the added thickness mostly repeats.", "note": "This is one small glass. Its step scatters from glass to glass by 0.6 to 1.2 V, depending on the layer, so only the mean of many is a prediction. A state's shares are as the DFT code divides it among the atoms, and another division would give other shares.", "zero_of_the_shifts": "The blank only adds HfO₂ to HfO₂, which should shift nothing, yet its vacuum step lies 0.26 ± 0.05 V from that of the stack with no layer, for an unknown cause. So the zero of these shifts is unsure by about that much, and those from the blank were mostly more negative than the measured ones.", "threshold_shift_of_all_cells_V": {"mean": -0.615, "standard_error": 0.08, "cells": 128, "mean_from_the_stack_with_no_layer": -0.35}, "r2SCAN": {"vacuum_step_hafnia_less_silica_eV": -0.659, "slab_gap_eV": 3.877, "highest_filled_state_shares": {"Si": 0.04, "O": 0.94, "Hf": 0.0, "Ga": 0.0, "Sr": 0.01}, "lowest_empty_state_shares": {"Si": 0.0, "O": 0.4, "Hf": 0.59, "Ga": 0.0, "Sr": 0.0}, "threshold_shift_V": -1.253, "largest_force_left_eV_per_angstrom": 0.09, "dopants": {"Ga": {"effective_coordination_number": 4.06, "oxygen_bond_angstrom": 1.857, "share_of_its_oxygens_on_Si": 0.69, "share_of_its_oxygens_on_Hf": 0.31}, "Sr": {"effective_coordination_number": 5.48, "oxygen_bond_angstrom": 2.538, "share_of_its_oxygens_on_Si": 0.59, "share_of_its_oxygens_on_Hf": 0.41}}, "Si_O_Si_bridges": 39, "oxygens_on_one_Si": 18, "O_O_bonds": 0}, "structure_from_the_learned_potentials": {"cell_angstrom": [10.5, 10.5, 29.0], "elements": "Si Si O O O O Si Si O Si Si Si O O Si O O O O O Si Si Si O Si Si O O Si Si O Si O O O O O Si Si O O O O O O O O O O O Si O Si O O O Si O O O Si O O O O O O O O Si Si O O O O O O O O Hf Hf O Hf Hf O O Hf O O Hf Hf O O O Hf O O O O O O O Hf O O Hf Hf Hf Hf O O Hf Hf O O O Hf Hf O O O O O O Hf O O Hf Hf O O O O Hf O O Hf O O O Hf O Hf O O O O O Ga Sr Ga Sr O O Sr Ga O O O O Ga Sr", "tags": "010100010111011111010101011000001110111100011011101101011010000110011010122222112222222112211212121211111112222112212221112122121212211111221111111111111111111111", "positions_angstrom": [[0.085, 1.847, 6.425], [10.387, 9.32, 9.935], [5.733, 1.923, 9.087], [10.1, 4.39, 12.421], [9.48, 2.924, 5.794], [9.494, 8.159, 6.365], [8.336, 3.964, 6.42], [2.971, 4.223, 16.356], [6.788, 7.422, 6.135], [3.759, 3.715, 11.615], [6.825, 2.212, 10.289], [1.479, 6.908, 16.18], [6.843, 3.628, 5.846], [2.96, 7.401, 11.56], [4.265, 8.366, 11.391], [6.481, 5.511, 13.192], [5.248, 7.797, 12.574], [2.485, 5.699, 15.774], [8.656, 5.58, 6.316], [9.877, 9.696, 13.58], [0.212, 9.227, 6.716], [10.326, 4.924, 10.944], [4.4, 2.756, 8.692], [8.859, 8.799, 10.226], [8.275, 7.118, 6.797], [8.315, 7.264, 10.008], [0.265, 0.26, 10.502], [4.267, 8.167, 5.353], [3.259, 9.254, 6.104], [3.869, 7.798, 8.472], [1.657, 8.867, 5.992], [5.261, 3.991, 6.107], [5.638, 7.233, 15.165], [6.954, 6.876, 10.741], [4.297, 5.14, 11.081], [4.216, 2.88, 5.482], [3.957, 9.905, 11.468], [6.41, 1.298, 13.217], [6.258, 7.186, 13.666], [2.58, 2.836, 12.317], [1.594, 2.156, 5.876], [10.28, 0.24, 6.229], [2.362, 7.375, 8.9], [4.74, 8.034, 9.811], [1.657, 8.438, 15.564], [8.092, 7.309, 8.417], [8.298, 1.766, 9.723], [3.628, 2.941, 10.097], [6.833, 3.775, 10.67], [3.715, 9.208, 7.674], [6.056, 4.011, 13.879], [0.727, 8.173, 10.707], [5.203, 6.975, 6.032], [7.374, 0.105, 13.762], [8.313, 3.641, 8.001], [6.437, 1.309, 11.588], [8.375, 9.334, 14.078], [0.012, 2.103, 8.026], [5.968, 4.196, 15.465], [4.516, 6.73, 7.472], [3.172, 1.799, 6.153], [5.078, 5.465, 5.407], [3.427, 1.845, 7.764], [9.36, 6.099, 10.392], [10.156, 3.606, 9.974], [3.462, 0.288, 5.596], [4.916, 3.97, 7.719], [0.741, 9.303, 19.626], [4.992, 1.094, 13.99], [9.313, 2.744, 8.894], [1.853, 7.061, 10.448], [0.502, 9.185, 8.334], [0.311, 2.926, 19.652], [4.252, 4.296, 21.834], [1.775, 2.54, 23.592], [4.584, 6.045, 23.645], [9.834, 2.538, 23.646], [1.775, 6.043, 23.592], [6.958, 4.506, 18.136], [1.894, 4.203, 19.49], [3.141, 9.542, 22.118], [7.024, 9.544, 23.59], [5.729, 7.791, 23.22], [0.478, 4.288, 23.221], [4.252, 0.793, 21.835], [1.724, 7.793, 21.633], [0.477, 7.789, 23.22], [8.327, 9.441, 20.0], [3.47, 9.529, 20.107], [0.48, 0.788, 23.221], [8.392, 9.541, 22.118], [7.305, 7.603, 17.625], [8.317, 9.093, 15.666], [9.504, 0.79, 21.834], [6.202, 5.962, 16.834], [6.974, 7.789, 21.633], [4.287, 4.495, 17.304], [1.775, 9.54, 23.592], [0.537, 0.186, 16.217], [7.026, 6.044, 23.593], [9.434, 3.643, 17.357], [5.962, 9.863, 18.925], [0.375, 0.904, 19.867], [4.338, 1.42, 17.178], [10.468, 6.499, 15.841], [6.823, 8.087, 19.451], [8.888, 4.272, 19.097], [3.14, 6.045, 22.119], [5.727, 0.791, 23.221], [4.583, 9.541, 23.645], [7.022, 2.54, 23.59], [1.293, 9.464, 17.578], [3.926, 0.794, 19.017], [9.835, 6.039, 23.643], [1.724, 4.292, 21.635], [5.162, 7.074, 18.662], [8.391, 2.538, 22.12], [8.391, 6.04, 22.118], [4.581, 2.545, 23.647], [8.391, 6.419, 19.904], [8.256, 2.573, 20.014], [0.01, 2.512, 15.082], [9.502, 4.287, 21.835], [7.117, 1.4, 17.236], [3.141, 2.544, 22.118], [6.974, 0.791, 21.634], [3.127, 3.155, 15.19], [5.726, 4.293, 23.222], [0.248, 2.179, 16.937], [6.972, 4.293, 21.636], [5.657, 1.984, 19.299], [1.724, 0.794, 21.634], [9.502, 7.79, 21.831], [3.407, 7.774, 19.098], [3.335, 9.369, 17.681], [2.902, 5.972, 19.978], [5.755, 2.841, 17.478], [9.538, 0.861, 18.414], [4.253, 7.793, 21.832], [9.834, 9.539, 23.645], [7.479, 0.844, 19.146], [0.193, 5.53, 19.362], [10.215, 7.479, 19.632], [3.063, 2.552, 19.966], [7.12, 2.771, 13.646], [1.959, 0.584, 13.677], [7.91, 6.004, 15.871], [4.833, 3.538, 12.904], [8.872, 7.498, 16.444], [5.688, 9.892, 16.248], [0.923, 9.914, 14.577], [0.092, 1.887, 12.565], [7.688, 7.959, 13.462], [9.944, 8.182, 17.826], [9.411, 4.572, 14.742], [3.258, 1.869, 13.894], [1.844, 7.271, 17.787], [1.332, 5.536, 10.651], [1.76, 0.88, 18.414], [1.8, 3.677, 17.419], [6.116, 5.369, 11.135], [2.6, 0.503, 10.033]]}, "structure_after_r2SCAN": {"cell_angstrom": [10.5, 10.5, 29.0], "elements": "Si Si O O O O Si Si O Si Si Si O O Si O O O O O Si Si Si O Si Si O O Si Si O Si O O O O O Si Si O O O O O O O O O O O Si O Si O O O Si O O O Si O O O O O O O O Si Si O O O O O O O O Hf Hf O Hf Hf O O Hf O O Hf Hf O O O Hf O O O O O O O Hf O O Hf Hf Hf Hf O O Hf Hf O O O Hf Hf O O O O O O Hf O O Hf Hf O O O O Hf O O Hf O O O Hf O Hf O O O O O Ga Sr Ga Sr O O Sr Ga O O O O Ga Sr", "tags": "010100010111011111010101011000001110111100011011101101011010000110011010122222112222222112211212121211111112222112212221112122121212211111221111111111111111111111", "positions_angstrom": [[0.085, 1.847, 6.425], [10.366, 9.344, 9.915], [5.733, 1.923, 9.087], [10.026, 4.44, 12.35], [9.48, 2.924, 5.794], [9.494, 8.159, 6.365], [8.336, 3.964, 6.42], [2.785, 4.34, 16.106], [6.788, 7.422, 6.135], [3.667, 3.839, 11.518], [6.812, 2.264, 10.265], [1.349, 7.005, 15.872], [6.843, 3.628, 5.846], [2.94, 7.485, 11.56], [4.248, 8.438, 11.333], [6.396, 5.574, 13.092], [5.247, 7.898, 12.485], [2.336, 5.788, 15.448], [8.656, 5.58, 6.316], [9.731, 9.84, 13.356], [0.212, 9.227, 6.716], [10.324, 4.968, 10.893], [4.4, 2.756, 8.692], [8.843, 8.829, 10.211], [8.275, 7.118, 6.797], [8.318, 7.295, 9.996], [0.198, 0.304, 10.446], [4.267, 8.167, 5.353], [3.259, 9.254, 6.104], [3.869, 7.798, 8.472], [1.657, 8.867, 5.992], [5.261, 3.991, 6.107], [5.512, 7.341, 15.024], [6.967, 6.902, 10.732], [4.24, 5.241, 10.953], [4.216, 2.88, 5.482], [3.967, 9.98, 11.362], [6.29, 1.359, 13.147], [6.22, 7.247, 13.572], [2.452, 2.995, 12.192], [1.594, 2.156, 5.876], [10.28, 0.24, 6.229], [2.362, 7.375, 8.9], [4.749, 8.024, 9.794], [1.532, 8.525, 15.258], [8.092, 7.309, 8.417], [8.305, 1.804, 9.763], [3.611, 2.993, 10.06], [6.806, 3.829, 10.62], [3.715, 9.208, 7.674], [5.946, 4.085, 13.763], [0.72, 8.219, 10.705], [5.203, 6.975, 6.032], [7.192, 0.135, 13.706], [8.313, 3.641, 8.001], [6.395, 1.352, 11.535], [8.28, 9.421, 13.944], [0.012, 2.103, 8.026], [5.783, 4.282, 15.331], [4.516, 6.73, 7.472], [3.172, 1.799, 6.153], [5.078, 5.465, 5.407], [3.427, 1.845, 7.764], [9.385, 6.141, 10.323], [10.181, 3.638, 9.932], [3.462, 0.288, 5.596], [4.916, 3.97, 7.719], [0.547, 9.414, 19.364], [4.844, 1.182, 13.862], [9.313, 2.744, 8.894], [1.848, 7.109, 10.45], [0.502, 9.185, 8.334], [0.122, 3.017, 19.357], [4.02, 4.398, 21.542], [1.544, 2.643, 23.299], [4.352, 6.148, 23.353], [9.602, 2.641, 23.354], [1.544, 6.145, 23.3], [6.778, 4.598, 17.931], [1.702, 4.309, 19.198], [2.91, 9.645, 21.826], [6.792, 9.646, 23.298], [5.498, 7.894, 22.928], [0.246, 4.39, 22.929], [4.02, 0.896, 21.542], [1.492, 7.896, 21.341], [0.245, 7.892, 22.928], [8.134, 9.557, 19.715], [3.254, 9.617, 19.819], [0.248, 0.891, 22.929], [8.161, 9.644, 21.826], [7.194, 7.678, 17.412], [8.283, 9.2, 15.526], [9.272, 0.892, 21.541], [6.047, 6.071, 16.669], [6.743, 7.891, 21.341], [4.055, 4.624, 17.106], [1.544, 9.643, 23.299], [0.43, 0.272, 15.941], [6.794, 6.147, 23.301], [9.252, 3.733, 17.103], [5.773, 9.964, 18.611], [0.144, 0.987, 19.596], [4.119, 1.536, 16.926], [10.332, 6.6, 15.57], [6.648, 8.204, 19.185], [8.708, 4.365, 18.841], [2.909, 6.147, 21.826], [5.495, 0.894, 22.929], [4.352, 9.644, 23.353], [6.79, 2.643, 23.298], [1.118, 9.546, 17.314], [3.719, 0.885, 18.746], [9.603, 6.142, 23.351], [1.492, 4.394, 21.343], [5.004, 7.179, 18.385], [8.159, 2.641, 21.827], [8.16, 6.142, 21.826], [4.35, 2.648, 23.354], [8.212, 6.517, 19.646], [8.066, 2.652, 19.725], [-0.137, 2.57, 14.852], [9.27, 4.39, 21.542], [6.899, 1.545, 16.949], [2.91, 2.646, 21.826], [6.742, 0.894, 21.342], [3.003, 3.247, 14.983], [5.495, 4.396, 22.93], [0.07, 2.258, 16.703], [6.74, 4.396, 21.343], [5.452, 2.074, 19.05], [1.492, 0.896, 21.341], [9.271, 7.893, 21.539], [3.24, 7.865, 18.806], [3.169, 9.477, 17.397], [2.707, 6.086, 19.696], [5.527, 2.965, 17.251], [9.34, 0.955, 18.112], [4.021, 7.896, 21.54], [9.602, 9.642, 23.353], [7.27, 0.952, 18.835], [0.016, 5.627, 19.079], [10.048, 7.568, 19.405], [2.859, 2.658, 19.679], [6.996, 2.829, 13.579], [1.854, 0.664, 13.395], [7.746, 6.084, 15.66], [4.747, 3.62, 12.771], [8.745, 7.551, 16.222], [5.468, 10.015, 15.99], [0.813, 10.0, 14.304], [-0.094, 1.964, 12.402], [7.656, 8.004, 13.361], [9.827, 8.229, 17.59], [9.268, 4.64, 14.599], [3.109, 1.958, 13.719], [1.729, 7.354, 17.472], [1.339, 5.579, 10.665], [1.552, 0.968, 18.153], [1.586, 3.8, 17.13], [6.057, 5.424, 11.043], [2.506, 0.638, 10.107]]}, "run_times": ["melt and quench of 2 cells with the learned potential PET-MAD, 64 runs (162 atoms): 2,303 to 5,479 s each on 4 vCPUs (AMD EPYC, Intel Xeon).", "r²SCAN relaxation, 128 runs (162 atoms): 106 to 926 s each on 16 vCPUs (AMD EPYC, Intel Xeon).", "HSE06 single point, 4 runs (162 atoms): 407 to 569 s each on 16 vCPUs (AMD EPYC)."]}